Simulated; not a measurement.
{"formula": "Rb6OBr4", "space_group": "R-3c", "property": "electronic permittivity and Born charges", "method": {"name": "HSE06 perturbation theory, with the ions held, on the structure from r²SCAN+rVV10", "program": "dft", "known_error": "In our tests of HSE06 on 19 crystals without moments, the electronic permittivity was typically 2% from the measured one, and at worst 35% too low."}, "notes": ["The indices and the reflectance, at normal incidence, hold well below the gap and above the vibrations, and the polarisability is by Clausius and Mossotti's relation. A single permittivity is a mean over directions, and the single index and the reflectance follow from the mean electronic permittivity. The principal indices are listed lowest first, and the birefringence is their spread.", "Tensors have x along a and y in the plane of a and b, and a Born tensor is that of the atom at its site's listed position, with a row for each direction of the field. An element's sites are numbered in the structure's order.", "The structure's stability wasn't tested in HSE06.", "The remaining notes are on the crystal's structure and ground state.", "The gap in r²SCAN+rVV10 is typically 20 to 30% too narrow, by our tests."], "structure": {"cell": {"a": 12.864, "c": 16.465}, "sites": [["Rb", "36f", 0.0253, 0.1823, 0.4041], ["O", "6b", 0, 0, 0], ["Br", "6a", 0, 0, 0.25], ["Br", "18e", 0.3711, 0, 0.25]], "relaxed_in": "r²SCAN+rVV10", "starting_structure": "a measured one from the Crystallography Open Database"}, "values": {"electronic_permittivity": 2.55, "refractive_index": 1.6, "principal_refractive_indices": [1.594, 1.594, 1.602], "birefringence": 0.008, "reflectance_below_the_gap": 0.053, "electronic_polarisability_Å3_per_formula_unit": 32.0, "electronic_permittivity_tensor": [[2.54, 0, 0], [0, 2.54, 0], [0, 0, 2.57]], "born_charges_e": [{"site": "Rb", "mean": 1.15, "tensor": [[1.1, -0.07, 0.06], [-0.06, 1.18, -0.09], [0.05, -0.08, 1.18]]}, {"site": "O", "mean": -2.25, "tensor": [[-2.22, -0.02, 0], [0.02, -2.22, 0], [0, 0, -2.31]]}, {"site": "Br1", "mean": -1.14, "tensor": [[-1.02, 0, 0], [0, -1.02, 0], [0, 0, -1.39]]}, {"site": "Br2", "mean": -1.18, "tensor": [[-1.16, 0, 0], [0, -1.24, -0.12], [0, -0.1, -1.13]]}]}, "ground_state": {"method": "r²SCAN+rVV10", "program": "dft", "energy_above_hull_meV_per_atom": 0, "magnetic_order": "none"}, "run_times": {"this_property": ["HSE06 single point (22 atoms, 2×2×2 k-mesh): 17 s on 16 vCPUs (AMD EPYC).", "HSE06 DFPT permittivity and Born charges with their ground state (22 atoms, 2×2×2 k-mesh, further k-points of its own for the field's response): 67 s on 32 vCPUs (AMD EPYC).", "Together these used 40 vCPU-minutes."]}}